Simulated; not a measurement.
{"formula": "Ca2PdGa3", "space_group": "P6_3/mmc", "property": "plasma frequency and Fermi velocity", "method": {"name": "r²SCAN", "program": "The DFT code and BoltzTraP2 26.3.1", "known_error": "In our tests on 28 metals, its plasma frequencies missed the measured ones by 13% in the median and were mostly too high, most of all in the magnets Fe and FeSn, at 1.7 and 2.6 times the measured."}, "notes": ["BoltzTraP2 interpolated the bands from 95 irreducible k-points. The sums over the Fermi surface are at 300 K, without spin–orbit coupling. The plasma frequency is Drude's, unscreened. All electrons are taken to have one mean free path λ, which isn't calculated. Correlations that make electrons heavier are left out."], "values": {"plasma_frequency_eV": 4.09, "rms_fermi_velocity_1e5_m_per_s": 5.69, "resistivity_times_mean_free_path_1e-16_ohm_m2": 18.1, "lowest_plasma_frequency_eV": 3.71, "highest_plasma_frequency_eV": 4.26, "resistivity_times_mean_free_path_along_best_axis_1e-16_ohm_m2": 17.8, "resistivity_times_mean_free_path_along_worst_axis_1e-16_ohm_m2": 18.8}, "structure": {"cell": {"a": 5.54, "c": 8.778}, "sites": [["Ca", "4f", "1/3", "2/3", 0.0581], ["Pd", "2a", 0, 0, 0], ["Ga", "6h", 0.8353, 0.6706, 0.25]], "relaxed_in": "r²SCAN", "starting_structure": "a calculated one from the Alexandria database"}, "ground_state": {"method": "r²SCAN", "program": "dft", "energy_above_hull_meV_per_atom": 24, "magnetic_order": "none"}, "notes_on_the_results": {"notes": ["The plasma frequency is 4.26 eV in the ab plane and 3.71 along c, with a root mean square of 4.09. On their own k-mesh, these sums have 0.38 states per eV and atom at the Fermi level.", "The resistivity times λ is 17.8 × 10⁻¹⁶ Ω m² in the ab plane and 18.8 along c, with a harmonic mean of 18.1.", "The remaining notes are on the crystal's structure and ground state.", "The crystal lies 24 meV per atom above another structure of this formula, one from Alexandria in space group Cm."]}, "run_times": {"this_property": ["r²SCAN single point with band energies (12 atoms, 245 k-points, bands at 48 k-points): 16 s on 4 vCPUs (AMD EPYC).", "r²SCAN single point with band energies, 2 runs (12 atoms, 245 k-points): 11 s (bands at 95 k-points) and 23 s (bands at 320 k-points) on 16 vCPUs (AMD EPYC).", "BoltzTraP2, band interpolation and Boltzmann transport, 2 runs (12 atoms, 7 bands): 7 s (95 irreducible k-points) and 8 s (48 irreducible k-points) on 4 vCPUs (Intel Xeon).", "Together these used 11 vCPU-minutes."]}}